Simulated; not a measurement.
{"formula": "IrTe6I3", "space_group": "R-3c", "property": "electronic permittivity and Born charges", "method": {"name": "HSE06 perturbation theory, with the ions held, on the structure from r²SCAN+rVV10", "program": "dft", "known_error": "In our tests of HSE06 on 19 crystals without moments, the electronic permittivity was typically 2% from the measured one, and at worst 35% too low."}, "notes": ["The indices and the reflectance, at normal incidence, hold well below the gap and above the vibrations, and the polarisability is by Clausius and Mossotti's relation. A single permittivity is a mean over directions, and the single index and the reflectance follow from the mean electronic permittivity. The principal indices are listed lowest first, and the birefringence is their spread.", "Tensors have x along a and y in the plane of a and b, and a Born tensor is that of the atom at its site's listed position, with a row for each direction of the field.", "The structure's stability wasn't tested in HSE06.", "The values leave out spin–orbit coupling.", "The remaining notes are on the crystal's structure and ground state.", "Without spin–orbit coupling, a narrow gap in r²SCAN+rVV10 of a compound of Sb, Te, Hg or Tl can be too wide as well as too narrow.", "With spin–orbit coupling a gap in r²SCAN+rVV10 is usually too narrow, so it needn't be nearer the real one than the gap without."], "caution": "Some of these results are doubtful; see the notes after them.", "structure": {"cell": {"a": 15.447, "c": 10}, "sites": [["Ir", "6a", 0, 0, 0.25], ["Te", "36f", 0.0684, 0.1632, 0.0959], ["I", "18e", 0.7309, 0, 0.25]], "relaxed_in": "r²SCAN+rVV10", "starting_structure": "a calculated one from the Materials Project"}, "values": {"electronic_permittivity": 11.4, "refractive_index": 3.38, "principal_refractive_indices": [3.047, 3.047, 3.958], "birefringence": 0.911, "reflectance_below_the_gap": 0.295, "electronic_polarisability_Å3_per_formula_unit": 63.8, "electronic_permittivity_tensor": [[9.28, 0, 0], [0, 9.28, 0], [0, 0, 15.7]], "born_charges_e": [{"site": "Ir", "mean": -0.94, "tensor": [[-0.43, 0, 0], [0, -0.43, 0], [0, 0, -1.97]]}, {"site": "Te", "mean": 1.33, "tensor": [[1.12, 1.57, 2.05], [1.76, 1.17, 0.96], [4.19, 1.63, 1.69]]}, {"site": "I", "mean": -2.34, "tensor": [[-3.36, 0, 0], [0, -0.94, -0.58], [0, -2.04, -2.73]]}]}, "ground_state": {"method": "r²SCAN+rVV10", "program": "dft", "energy_above_hull_meV_per_atom": 0, "magnetic_order": "none"}, "notes_on_the_results": {"notes": ["Where the gap without exact exchange is narrow or closed, as it is here, HSE06's electronic permittivity can be far off.", "The remaining notes are on the crystal's structure and ground state.", "The ground state's band edges weren't searched for again with spin–orbit coupling, so its gap with that may be too wide."]}, "run_times": {"this_property": ["HSE06 single point (20 atoms, 3×3×3 k-mesh): 94 s on 16 vCPUs (Intel Xeon).", "HSE06 DFPT permittivity and Born charges with their ground state (20 atoms, 3×3×3 k-mesh, further k-points of its own for the field's response): 20 min on 32 vCPUs (Intel Xeon).", "Together these used 11 vCPU-hours."]}}